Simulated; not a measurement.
{"formula": "CsOCN", "space_group": "Ima2", "property": "refractive index and optical absorption", "method": {"name": "r²SCAN by independent particles, moved to HSE06's gap, without excitons, local fields, phonons or spin–orbit coupling", "program": "dft", "known_error": "In our tests on 54 crystals with direct gaps over 1.2 eV, it missed the refractive index measured below the gap by 3% on average, while Abbe numbers were about a quarter too high, and absorption near the edge was often only half the measured."}, "notes": ["Local fields, which are strong in a molecule or a molecular ion, would lower the index most along its bonds, and can halve the birefringence, though they hardly changed a carbonate's.", "The remaining notes are on the crystal's structure and ground state.", "The gap in r²SCAN is typically 20 to 30% too narrow, by our tests."], "structure": {"cell": {"a": 8.002, "b": 6.498, "c": 6.57}, "sites": [["Cs", "4a", 0, 0, 0], ["C", "4b", 0.25, -0.001, 0.4986], ["O", "4b", 0.25, 0.6318, 0.1316], ["N", "4b", 0.25, 0.1258, 0.3683]], "relaxed_in": "r²SCAN", "starting_structure": "a calculated one from the Materials Project"}, "values": {"refractive_index_at_long_wavelengths": 1.6, "electronic_permittivity": 2.56, "refractive_index_at_589_nm": 1.62, "refractive_index_at_589_nm_by_polarisation": {"along a": 1.51, "along b": 1.66, "along c": 1.67}, "birefringence_at_long_wavelengths": 0.149, "birefringence_at_589_nm": 0.158, "abbe_number": 53, "onset_of_direct_absorption_at_1_per_μm_eV": 6.88, "onset_above_band_gap_eV": 0.89, "onset_of_direct_absorption_at_10_per_μm_eV": 7.39, "direct_absorption_at_589_nm_per_μm": 0, "efficiency_of_an_ideal_solar_cell_0.5_μm_thick_by_direct_absorption_percent": 0.0}, "ground_state": {"method": "r²SCAN", "program": "dft", "energy_above_hull_meV_per_atom": 13, "magnetic_order": "none"}, "notes_on_the_results": {"notes": ["Every transition is moved up by 0.90 eV, which makes the least direct gap 5.99 eV, as in HSE06. That is also its band gap.", "The transition across r²SCAN's least direct gap, at Γ, is weak: its Kane energy 2|p|²/m is 0.20 eV, as a mean over polarisations (0.50 along a, 0.09 along b and 0.00 along c). That is summed over the 2 transitions within about 0.03 eV of the lowest. The first transition at that point whose mean Kane energy is 1 eV or more lies 2.82 eV higher.", "Direct absorption that is under 1 per μm, but can still matter in a thick piece, begins at the least direct gap of 5.99 eV.", "Some polarisation reaches 1 per μm at 6.28 eV, and at 7.14 eV all of them do, a spread of 0.86 eV. By axis, it is first reached at 6.28 eV along a, 7.14 eV along b and 7.14 eV along c.", "Up to 13 eV, the mean ε₂, smoothed by 0.1 eV, has peaks of 4.5 at 9.0 eV, 2.1 at 10.3 eV and 2.1 at 11.9 eV.", "The onsets share the error of HSE06's gap. In our tests on crystals other than halides to which it gave 4 to 6 eV, HSE06 missed 14 measured band gaps by 0.4 eV on average, nearly always too narrow, and 28 edges of absorption by as much, either way.", "The remaining notes are on the crystal's structure and ground state.", "The crystal lies 13 meV per atom above another structure of this formula, one from our own calculations in space group R3c."]}, "run_times": {"this_property": ["HSE06 single point with band energies (8 atoms, 3×3×3 k-mesh, bands at 6 k-points): 13 s on 16 vCPUs (Intel Xeon).", "r²SCAN single point with independent-particle optics (8 atoms, 108 k-points, 57 bands, k·p interpolation between the k-points): 22 s on 4 vCPUs (AMD EPYC).", "r²SCAN single point with independent-particle optics (8 atoms, 108 k-points, 1 k-point for the optics, 20 empty bands): 11 s on 4 vCPUs (AMD EPYC).", "Together these used 5.7 vCPU-minutes."]}}